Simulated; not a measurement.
{"formula": "Y2WMoC3", "space_group": "Cm", "property": "relaxed structure and formation energy", "method": {"name": "r²SCAN", "program": "dft", "known_error": "On alloys and other crystals with few anions or none in our tests, it missed measured formation enthalpies by 0.05 eV per atom and volumes by 1.5% on average. Its competing phases and elements may have used any of our builds. Put on one zero, their energies agreed within 0.13 meV per atom in nine of ten, but about one magnetic run in fifty ended in another state."}, "notes": ["A learned potential took the relaxation's first steps, and DFT finished it. No distortion of lower symmetry was looked for, except any that an order of spins or orbitals brings, so the crystal may be unstable against one.", "The values with spin–orbit coupling rest on a further run, with no atom moved. All the others leave it out.", "The hull is built from a list of measured and predicted phases of these elements, in the same method. Most of those were relaxed by a learned potential and then loosely by DFT, which in a few left the potential's cell as it was.", "In our tests the cohesive energies of 22 transition metals missed by 0.4 eV per atom on average, and a compound carries its elements' errors in proportion.", "The states at the Fermi level are averaged over about 0.1 eV.", "A label such as Y1 counts that element's sites, in the structure's order.", "Our list of phases has no other structure of this formula, so none was compared."], "values": {"formation_energy_eV_per_atom": -0.409, "energy_above_hull_meV_per_atom": 27, "cohesive_energy_eV_per_atom": 6.79, "band_gap_eV": 0.0, "states_at_fermi_level_per_eV_per_atom": 0.38, "unenhanced_sommerfeld_coefficient_mJ_per_K2_per_mol_of_atoms": 0.89, "density_g_per_cm3": 7.87, "volume_Å3_per_atom": 14.89, "magnetic_order": "none", "formation_energy_with_spin_orbit_eV_per_atom": -0.403, "band_gap_with_spin_orbit_eV": 0.0, "states_at_fermi_level_with_spin_orbit_per_eV_per_atom": 0.37, "dimensions_of_bonding": 3, "is_polar": true, "nearest_neighbours_Å": {"W–C": 2.02, "Mo–C": 2.04, "Y–C": 2.43}, "neighbours": {"Y1": "5 C (1 at 2.43, 2 at 2.55 and 2 at 2.61 Å), 4 W (2 at 3.18 and 2 at 3.50 Å), 3 Mo (1 at 3.21 and 2 at 3.31 Å) and 4 Y (2 at 3.39 and 2 at 3.58 Å)", "Y2": "5 C (1 at 2.44, 2 at 2.54 and 2 at 2.62 Å), 4 Mo (2 at 3.19 and 2 at 3.49 Å), 3 W (1 at 3.19 and 2 at 3.33 Å) and 4 Y (2 at 3.39 and 2 at 3.58 Å)", "W": "4 C (1 at 2.02 and 3 at 2.10 Å), 2 Mo at 2.83 Å, 7 Y at 3.18 to 3.50 Å and 2 W at 3.39 Å", "Mo": "4 C (1 at 2.04, 2 at 2.11 and 1 at 2.14 Å), 2 W at 2.83 Å, 7 Y at 3.19 to 3.49 Å and 2 Mo at 3.39 Å", "C1": "1 W at 2.10 Å, 2 Mo at 2.11 Å and 3 Y (1 at 2.44 and 2 at 2.61 Å)", "C2": "1 W at 2.02 Å, 1 Mo at 2.04 Å (W–C–Mo 179°) and 4 Y (2 at 2.54 and 2 at 2.55 Å)", "C3": "2 W at 2.10 Å, 1 Mo at 2.14 Å and 3 Y (1 at 2.43 and 2 at 2.62 Å)"}, "lowest_mixture_of_other_formulas": [{"formula": "Y2Mo2C3", "space_group": "C2/m", "share_of_atoms": 0.5, "formation_energy_eV_per_atom": -0.446, "structure_is_by_analogy": true}, {"formula": "Y2W2C3", "space_group": "C2/m", "share_of_atoms": 0.5, "formation_energy_eV_per_atom": -0.426, "structure_is_from": "OQMD"}], "energy_above_that_mixture_meV_per_atom": 27}, "structure": {"cell": {"a": 11.308, "b": 3.393, "c": 5.692, "beta": 107.41}, "sites": [["Y", "2a", 0, 0, 0], ["Y", "2a", 0.2263, 0, 0.6451], ["W", "2a", 0.4614, 0, 0.4449], ["Mo", "2a", 0.7626, 0, 0.1978], ["C", "2a", 0.3412, 0, 0.0833], ["C", "2a", 0.6123, 0, 0.3252], ["C", "2a", 0.8869, 0, 0.5638]], "relaxed_in": "r²SCAN", "before_relaxation": {"source": "a calculated one from the Open Quantum Materials Database", "space_group": "Cm", "cell": {"a": 11.341, "b": 3.4, "c": 5.707, "beta": 107.72}, "sites": [["Y", "2a", 0, 0, 0], ["Y", "2a", 0.2276, 0, 0.6451], ["W", "2a", 0.4628, 0, 0.4476], ["Mo", "2a", 0.7625, 0, 0.1951], ["C", "2a", 0.3429, 0, 0.0826], ["C", "2a", 0.6133, 0, 0.3251], ["C", "2a", 0.886, 0, 0.5643]]}}, "notes_on_the_results": {"notes": ["Through its 5 C, Y1 shares edges with 5 Y, 2 W and 1 Mo, and corners with 2 Y (Y–C–Y 179°), 2 W and 5 Mo. Through its 5 C, Y2 shares edges with 5 Y, 1 W and 2 Mo, and corners with 2 Y (Y–C–Y 179°), 5 W and 2 Mo. Through its 4 C, W shares edges with 3 Y and 2 Mo, and corners with 7 Y, 2 W (W–C–W 108°) and 1 Mo. Through its 4 C, Mo shares edges with 3 Y and 2 W, and corners with 7 Y, 1 W and 2 Mo (Mo–C–Mo 107°).", "The formation energy is relative to hcp Y (ferromagnetic in r²SCAN, unlike the real metal; the moments lower that metal by about 40 meV per Y atom), bcc W, bcc Mo and graphite.", "No lower state came from starting with parallel or opposed spins."]}, "run_times": {"relaxation_and_ground_state": ["The learned potential PET-MAD, first guess at the structure, which DFT may not use (7 atoms): 12 s on 4 vCPUs (Intel Xeon).", "r²SCAN single point, 8 runs (7 atoms): from 11 s (96 k-points, spin-polarised) to 27 s (384 k-points, spin-polarised, light settings) on 4 vCPUs, summing to 2.4 min.", "r²SCAN single point, 5 runs: from 9 s (7 atoms, 972 k-points) to 28 s (14 atoms, 240 k-points, spin-polarised, light settings) on 16 vCPUs (AMD EPYC), summing to 95 s.", "r²SCAN relaxation (7 atoms, 392 k-points, 7 steps): 13 s on 16 vCPUs (AMD EPYC).", "r²SCAN single point with band energies (7 atoms, 432 k-points, bands at 551 k-points): 12 s on 16 vCPUs (AMD EPYC).", "r²SCAN single point with density of states (7 atoms, 225 k-points, 1,800-point k-mesh for the density of states): 11 s on 16 vCPUs (AMD EPYC).", "r²SCAN+SOC single point with density of states (7 atoms, 225 k-points, 1,800-point k-mesh for the density of states): 23 s on 16 vCPUs (AMD EPYC).", "Together these used 51 vCPU-minutes."]}}